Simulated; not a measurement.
{"title": "The residual resistivity of amorphous Mo65P35", "composition, at.%": {"Mo": 65.0, "P": 35.0}, "series": ["The residual resistivity of amorphous Mo–P"], "method": "The Kubo–Greenwood formula, summed by our own script on the levels and velocities of plane-wave PAW DFT in VASP 6.6.1, in r²SCAN, PBEsol and LDA, all on structures that PBEsol relaxed at 400 eV on 2×2×2 k-points. Each method has one self-consistent run on each cell, on 8 other inequivalent k-points, at 400 eV, with a Gaussian smearing of 0.1 eV and the PBE PAW datasets P and Mo. The runs have no spin, and no moments were tried. A periodic cell conducts perfectly by itself, so each one's conductivity, as a mean over directions, was summed with an added scattering rate η of 0.1 to 0.5 eV (a Lorentzian's half width), and fitted to 1/(ρ + aη) + cη. The result is the cells' mean ρ, and the extrapolation is our own. The atoms are at rest, so it leaves out phonons, as well as grain boundaries, surfaces, spin–orbit coupling and localisation beyond the cell.", "structures found by": "Three glasses of 140 atoms in a cube were quenched on the learned potential PET-MAD-XS, which has no spin, with every mass set to 40 u. Each random packing was held at 4200 K for 4 ps, cooled to 1260 K at a fixed volume, in 20 ps, and then further at zero pressure. The learned potential PET-MAD relaxed its atoms, and PBEsol then relaxed those and its volume. That is a far faster quench than any real one, and a deposited film may be less dense, differently ordered, partly crystalline or of several phases.", "our tests": "We haven't tested the size of the glass's cell, or the speed of its quench.", "lab check": "This method missed its lab check on glasses. r²SCAN (or PBEsol, for one with moments) was off by a factor of 1.5 on average, where our limit for passing is 1.35, against the measured resistivities of 14 amorphous alloys of transition metals with Si, Al or N. It was too low for 12 of them, and sevenfold too low for the richest in Si. It also put two of Ti with Si in the wrong order, among three pairs that differ only in composition. All were of two elements, only one had N, and none had Cu, Ru, Rh, Ir, B, C, O or two transition metals.", "results": {"r²SCAN": {"the residual resistivity, in µΩ·cm": 153, "the same from each cell alone, µΩ·cm": [156, 147, 157], "the same from η of 0.2 to 0.6 eV, µΩ·cm": 154, "states at the Fermi level, per eV and atom": 0.63}, "PBEsol": {"the residual resistivity, in µΩ·cm": 148, "the same from each cell alone, µΩ·cm": [150, 143, 152], "the same from η of 0.2 to 0.6 eV, µΩ·cm": 149, "states at the Fermi level, per eV and atom": 0.69}, "LDA": {"the residual resistivity, in µΩ·cm": 147, "the same from each cell alone, µΩ·cm": [149, 142, 151], "the same from η of 0.2 to 0.6 eV, µΩ·cm": 148, "states at the Fermi level, per eV and atom": 0.69}}, "the methods' range, as % of their mean": 4, "each element's rough share of the states at the Fermi level within the atoms' spheres, in r²SCAN, %": {"Mo": 96, "P": 4}, "the relaxed cells, in PBEsol": {"density, g/cm³": 8.38, "shortest and typical distance from an atom of the first element to the nearest of the second, Å": {"P–P": [2.22, 2.92], "P–Mo": [2.26, 2.38], "Mo–Mo": [2.46, 2.69]}}, "the first cell": {"vectors, Å": [[12.672, 0.0, 0.0], [0.0, 12.672, 0.0], [0.0, 0.0, 12.672]], "atoms, Å": [["P", 9.53, 10.4, 6.15], ["P", 3.68, 3.4, 7.2], ["P", 3.38, 5.65, 9.95], ["P", 10.4, 10.9, 2.72], ["P", 6.58, 2.42, 10.76], ["P", 7.74, 3.65, 7.25], ["P", 11.54, 6.58, 10.57], ["P", 0.97, 3.78, 6.04], ["P", 9.49, 1.41, 10.79], ["P", 7.33, 4.11, 2.8], ["P", 8.66, 10.18, 9.52], ["P", 10.05, 1.8, 4.32], ["P", 11.69, 9.91, 7.53], ["P", 4.0, 9.42, 3.8], ["P", 8.7, 0.12, 6.9], ["P", 12.36, 0.08, 5.01], ["P", 2.79, 0.99, 10.84], ["P", 5.29, 6.59, 5.82], ["P", 9.74, 3.73, 9.15], ["P", 0.85, 9.51, 1.56], ["P", 0.19, 12.55, 8.48], ["P", 9.75, 12.12, 0.03], ["P", 3.65, 0.95, 1.85], ["P", 6.7, 1.24, 0.74], ["P", 6.51, 7.58, 2.35], ["P", 11.91, 4.92, 3.07], ["P", 1.36, 7.83, 10.22], ["P", 7.1, 5.85, 11.77], ["P", 8.56, 8.03, 5.01], ["P", 4.54, 3.94, 1.2], ["P", 3.33, 12.36, 6.55], ["P", 9.55, 8.0, 0.98], ["P", 6.89, 10.52, 0.05], ["P", 7.15, 11.07, 3.94], ["P", 9.48, 4.25, 0.13], ["P", 2.61, 2.49, 3.98], ["P", 6.32, 10.33, 6.81], ["P", 0.76, 3.01, 9.27], ["P", 6.85, 6.96, 8.34], ["P", 11.92, 7.91, 4.45], ["P", 5.7, 2.49, 3.89], ["P", 5.6, 0.7, 7.62], ["P", 0.68, 4.74, 0.25], ["P", 2.87, 9.69, 7.39], ["P", 10.39, 5.49, 6.4], ["P", 3.2, 10.69, 0.4], ["P", 12.0, 10.27, 10.74], ["P", 0.27, 1.15, 1.49], ["P", 1.47, 10.36, 4.42], ["Mo", 4.94, 11.32, 5.01], ["Mo", 12.57, 7.1, 8.34], ["Mo", 3.03, 11.28, 2.72], ["Mo", 10.58, 7.99, 6.5], ["Mo", 3.03, 5.54, 5.65], ["Mo", 2.22, 0.17, 4.54], ["Mo", 11.46, 8.44, 12.24], ["Mo", 9.98, 6.34, 3.95], ["Mo", 0.88, 5.33, 10.52], ["Mo", 5.31, 4.43, 10.88], ["Mo", 10.54, 0.66, 2.18], ["Mo", 11.41, 8.73, 2.35], ["Mo", 0.08, 1.76, 6.8], ["Mo", 8.1, 6.07, 6.53], ["Mo", 0.99, 2.47, 11.6], ["Mo", 2.18, 2.86, 1.62], ["Mo", 8.46, 9.17, 2.85], ["Mo", 10.98, 12.22, 6.98], ["Mo", 5.14, 8.41, 7.68], ["Mo", 8.09, 1.65, 8.93], ["Mo", 2.51, 7.25, 7.99], ["Mo", 1.97, 0.03, 0.31], ["Mo", 5.12, 12.14, 0.28], ["Mo", 1.42, 4.56, 3.85], ["Mo", 0.13, 1.98, 3.7], ["Mo", 7.01, 6.02, 4.14], ["Mo", 11.02, 6.02, 1.19], ["Mo", 3.21, 3.09, 9.64], ["Mo", 6.14, 10.15, 10.37], ["Mo", 0.12, 6.14, 5.93], ["Mo", 4.86, 5.49, 8.09], ["Mo", 5.75, 9.91, 2.18], ["Mo", 5.5, 0.19, 3.12], ["Mo", 0.22, 11.67, 2.75], ["Mo", 8.27, 5.94, 1.54], ["Mo", 7.83, 1.76, 3.02], ["Mo", 7.29, 11.84, 8.56], ["Mo", 7.91, 7.95, 10.14], ["Mo", 7.89, 11.96, 1.71], ["Mo", 7.1, 1.52, 5.72], ["Mo", 5.76, 2.94, 8.45], ["Mo", 7.63, 4.98, 9.41], ["Mo", 11.91, 11.12, 0.38], ["Mo", 11.38, 3.75, 5.12], ["Mo", 5.14, 6.23, 0.68], ["Mo", 3.33, 8.03, 5.62], ["Mo", 9.94, 2.25, 6.92], ["Mo", 4.33, 2.11, 12.34], ["Mo", 8.62, 3.85, 5.02], ["Mo", 5.23, 0.52, 10.09], ["Mo", 5.44, 7.19, 10.46], ["Mo", 4.28, 4.41, 3.51], ["Mo", 11.65, 10.42, 4.88], ["Mo", 1.04, 11.43, 6.57], ["Mo", 6.25, 8.74, 4.9], ["Mo", 4.58, 11.21, 8.23], ["Mo", 9.88, 6.32, 8.69], ["Mo", 1.87, 4.86, 7.98], ["Mo", 9.14, 9.87, 11.93], ["Mo", 7.65, 12.5, 11.36], ["Mo", 3.0, 4.49, 12.09], ["Mo", 1.39, 7.17, 3.44], ["Mo", 10.64, 8.79, 9.47], ["Mo", 4.36, 7.09, 3.32], ["Mo", 9.19, 12.11, 4.47], ["Mo", 2.47, 0.66, 8.49], ["Mo", 0.62, 12.31, 10.68], ["Mo", 0.84, 8.78, 6.21], ["Mo", 0.7, 7.16, 0.51], ["Mo", 0.99, 9.89, 8.98], ["Mo", 4.76, 9.14, 12.24], ["Mo", 2.59, 5.75, 1.67], ["Mo", 6.86, 3.64, 0.37], ["Mo", 3.51, 9.05, 9.74], ["Mo", 7.18, 8.17, 0.09], ["Mo", 9.8, 3.7, 2.64], ["Mo", 11.4, 1.64, 9.3], ["Mo", 11.58, 1.04, 12.11], ["Mo", 11.8, 4.27, 7.99], ["Mo", 1.43, 9.65, 11.84], ["Mo", 8.14, 8.89, 7.45], ["Mo", 9.43, 6.52, 11.57], ["Mo", 3.08, 8.55, 1.53], ["Mo", 11.22, 3.94, 11.09], ["Mo", 9.1, 1.86, 0.38], ["Mo", 3.04, 7.16, 11.83], ["Mo", 5.76, 4.2, 5.83], ["Mo", 4.34, 1.69, 5.71], ["Mo", 10.29, 11.86, 10.13], ["Mo", 11.76, 3.22, 1.07], ["Mo", 3.36, 11.35, 10.67]]}, "run_times": ["melting and quenching, on the learned potential PET-MAD-XS, 3 runs (140 atoms): 1,341 to 1,365 s each on 4 vCPUs (AMD EPYC).", "relaxations with the learned potential PET-MAD, and not DFT, 3 runs (140 atoms): 31 to 41 s each on 4 vCPUs (Intel Xeon).", "PBEsol relaxation, in VASP, 5 runs (140 atoms): 571 to 1,391 s each on 32 vCPUs (AMD EPYC, Intel Xeon).", "r²SCAN single point with optical matrix elements, in VASP, 3 runs (140 atoms): 1,225 to 1,720 s each on 32 vCPUs (AMD EPYC).", "PBEsol single point with optical matrix elements, in VASP, 3 runs (140 atoms): 497 to 924 s each on 32 vCPUs (AMD EPYC, Intel Xeon).", "LDA single point with optical matrix elements, in VASP, 3 runs (140 atoms): 687 to 1,522 s each on 32 vCPUs (AMD EPYC, Intel Xeon)."]}